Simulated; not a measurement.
{"formula": "RhGeTe3", "space_group": "R-3", "property": "point defect", "of": {"defect": "F on Te's site"}, "method": {"name": "r²SCAN+rVV10 supercell at one k-point, searched from several starting structures in PBEsol, corrected for its size, and set against HSE06's band edges", "program": "VASP 6.6.1, with our DFT code for the band edges and the permittivity, and pydefect 0.10.1 for the correction"}, "notes": ["Charges from +1 to −1 were calculated, in a supercell of 50 atoms whose images lie 10.3 Å apart. There, at one mean-value k-point, away from Γ, VASP relaxed eleven defect structures with PBEsol, and then, with r²SCAN+rVV10, the best at each charge that the defect held. A relaxation stops, often at its first step in the second functional, once it is predicted to gain under 4 meV more in the first or 8 meV in the second, and that gain is counted. One that runs out of steps may have up to 50 meV left. The size correction (after Kumagai and Oba) uses a static permittivity of 12 to 21 by axis.", "F₂ is taken as no richer than at 1000 K and 1 bar, and all else is at 0 K.", "Only the nearest neighbours are listed, so longer bonds may be left out.", "The remaining notes are on the crystal's structure and ground state.", "With spin–orbit coupling a gap in r²SCAN+rVV10 is usually too narrow, so it needn't be nearer the real one than the gap without."], "caution": "The crystal's structure or ground state is in some doubt; see the notes after the results.", "structure": {"cell": {"a": 6.815, "c": 19.986}, "sites": [["Rh", "6c", 0, 0, 0.1652], ["Ge", "6c", 0, 0, 0.4403], ["Te", "18f", 0.0042, 0.3801, 0.4192]], "relaxed_in": "r²SCAN+rVV10", "starting_structure": "a calculated one from the Alexandria database"}, "values": {"host_band_gap_eV": 0.6, "stable_charges": [1, -1], "further_charges_may_be_stable": true, "transition_levels": [{"charges": "+1/-1", "above_valence_band_eV": 0.31, "below_conduction_band_eV": 0.29}], "formation_energy_with_fermi_level_at_valence_band_top_eV": {"+1": 1.75, "0": 2.08, "-1": 2.37}, "formation_energy_with_fermi_level_in_mid_gap_eV": 2.05, "growth_for_these_energies": {"favours_the_defect": "most", "chemical_potentials_from_elements_at_0_K_eV": {"F": -3.28, "Te": 0.0}, "in_equilibrium_with": ["the phases into which the crystal would decompose, in its place", "solid GeTe from Alexandria", "solid Rh₃Te₈ from the Materials Project", "solid Rh₂Ge₃Te₃ from our own calculations", "solid Ge₃F₈ from the Materials Project"]}, "capture_of_a_carrier": {"charge_before": 0, "captures": "electron", "zero_phonon_line_eV": 0.3, "relaxation_energy_eV": 0.34, "mean_phonon_energy_meV": null, "huang_rhys_factor": null, "classical_barrier_to_nonradiative_capture_eV": null, "emission_peak_if_radiative_eV": null, "emission_width_at_300_K_eV": null}}, "ground_state": {"method": "r²SCAN+rVV10", "program": "our DFT code", "energy_above_hull_meV_per_atom": 26, "magnetic_order": "none"}, "notes_on_the_results": {"notes": ["Aligned by the mean electrostatic potential, HSE06's valence-band top lies 0.14 eV below r²SCAN+rVV10's, and its conduction-band bottom 0.16 eV above r²SCAN+rVV10's, whose gap is 0.30 eV with the supercell's settings. These values leave out spin–orbit coupling, which narrows the ground state's gap by 0.20 eV. Unless it is said below, a deep level stays put while those edges move, so its depth changes by that edge's shift.", "The level (+1/−1) takes more than one electron at once, but there the charge 0 lies 0.01 eV higher, so near that a negative U isn't shown.", "At a charge of +1, it has 1 Ge at 1.82 Å, where Te had 1 Ge at 2.61 Å and 2 Rh at 2.68 Å (of which 2 Rh are now 3.13 Å away), and lies 0.9 Å off the site. At a charge of −1, it has 2 Rh at 2.27 Å and 1 Ge at 2.51 Å, where Te had 1 Ge at 2.61 Å and 2 Rh at 2.68 Å, and lies 0.7 Å off the site.", "These energies put the crystal 26 meV per atom above its competing phases of other formulas, which is within the functional's error, so it is taken as level with them, which narrows the chemical potentials' range or fixes them.", "At a charge of 0 the defect can capture an electron from the conduction-band bottom, which frees 0.30 eV. The atoms then rearrange, by 11.4 amu^½ Å in mass-weighted distance, and give 0.34 eV to phonons, which is more than that, so it gives off no light. An atom moves by 1.5 Å or more, so that distance is too long if a like site lies nearer. By the forces that set off that motion, the phonons' mean energy is 7 meV, and so the Huang–Rhys factor is 52. The two states' parabolas cross 0.00 eV up, which is the classical barrier to capture without light. Any error in HSE06's gap passes into these energies. This capture is at the level (0/−1), 0.29 eV above the valence-band top and 0.30 eV below the conduction-band bottom. That isn't among the levels above, since the state at a charge of 0 misses being stable by 0.01 eV where it comes nearest. In that state, with one unpaired electron and 50% of the atoms' spin on two Rh, it has 1 Ge at 1.80 Å, where Te had 1 Ge at 2.61 Å and 2 Rh at 2.68 Å (of which 2 Rh are now 3.33 to 3.39 Å away), and lies 1.0 Å off the site. One pair of parabolas doesn't describe so long a move, so the phonons' energy, the Huang–Rhys factor and the barrier can't be trusted. In our tests in GaN, this method's emission peaks were 0.15 to 0.9 eV too low.", "The remaining notes are on the crystal's structure and ground state.", "In r²SCAN+rVV10, a gap as narrow as this crystal's is often half the real one, or less."], "on_the_method": {"known_error": "Twenty donors' levels were 0.15 eV from measured ones on average, but the seven deeper than 0.1 eV were 0.4 off and the worst 1.4; formation energies were 0.5 eV off for Schottky and Frenkel pairs, nearly all in halides, and a like calculation of neutral oxygen vacancies was 0.8 eV off."}}, "run_times": {"this_property": ["Our DFT code, r²SCAN single point, 2 runs (10 atoms): 9 s (50 k-points) and 17 s (196 k-points) on 4 vCPUs (AMD EPYC).", "Our DFT code, r²SCAN single point with band energies (10 atoms, 98 k-points, bands at 91 k-points): 9 s on 16 vCPUs (AMD EPYC).", "Our DFT code, r²SCAN single point with band energies, 4 runs (10 atoms, 98 k-points): from 13 s (bands at 15 k-points) to 21 s (bands at 45 k-points) on 4 vCPUs (AMD EPYC), summing to 65 s.", "Our DFT code, HSE06 single point with band energies (10 atoms, 4×4×4 k-mesh, bands at 3 k-points): 2.5 min on 16 vCPUs (Intel Xeon).", "Our DFT code, HSE06 single point (10 atoms, 4×4×4 k-mesh): 84 s on 16 vCPUs (Intel Xeon).", "Our DFT code, r²SCAN single point with band energies (10 atoms, 81 k-points, bands at 4 k-points): 15 s on 4 vCPUs (Intel Xeon).", "Our DFT code, r²SCAN DFPT Γ-point phonons, permittivity and Born charges with their ground state (10 atoms, 196 k-points, further k-points of its own for the field's response): 5.4 min on 16 vCPUs (Intel Xeon).", "pydefect, finite-size charge corrections, 12 runs: 2 s each on 4 vCPUs (AMD EPYC), summing to 24 s.", "Its runs, timed or not, include those on the perfect crystal, and any on an element, but not those behind its hull of competing phases."]}}